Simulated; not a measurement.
{"subject": "A step of wet etching: the Zn–O bond of Zn(OH)(H₂O)₂–OZn(OH)(H₂O)₂, attacked in water by oxalic acid, with 3 further water molecules", "context": "The cluster is a free molecule that stands for one site of an oxide of In, Ga, Zn or Sn, such as IGZO or ITO, with no lattice to hold it. A metal starts with at most four neighbours here, fewer than it has in many solids, and so may react far more easily than its film. Its levels include its uptake of water, which is taken to be fast, so they aren't like for like with a nonmetal's. It can take up only the case's own few waters, which it shares with any second metal, so it may still have too few. The etchant is met in oxalic acid. Clusters and etchants are crossed systematically, so this needn't be a workable etch, and one step's rate isn't a film's etch rate.", "cluster_smiles": "[OH][Zn](<-[OH2])(<-[OH2])[O:2][Zn:1]([OH])(<-[OH2])<-[OH2]", "etchant_smiles": "[OH:3]C(=O)C(O)=O", "numbered_atoms": "1 is the centre, 2 leaves it, and 3 or an atom like it attacks. Protons on N, O, S and halogens are free to move, so the names are of the starting forms.", "total_charge": 0, "method": {"search": "A learned potential (OrbMol-v2), with a correction for the solvent that we fitted to DFT, searched at random for the complexes, intermediates and saddles, with protons passing directly or by way of the other molecules. It kept only paths on which the named etchant breaks the named bond, though a water may bind the centre too, and which leave the cluster's other bonds whole. So an attack by another of the molecules, on another bond or on a capping group may be faster. It also left out structures with a further bridge to a metal, which can be much lower. Most of that search ran on a quicker network that we taught to copy the potential, which then refined the lowest. A second search tried more of the waters on each metal, and other ways of sharing them and their protons, at the minima and saddles of the likelier paths, and a third did so again at those that then seemed to decide the barrier. DFT converged those that seemed clearly lower, and ωB97M-V chose among them. B3LYP-D4 binds each of a metal's ligands about 10 kJ/mol more weakly than ωB97M-V. That, and its liking for H₃O⁺, were then allowed for in choosing those forms, the paths and the side wells. All structures are closed shells, so no path by way of radicals, or of the solid's own electrons and holes, was searched.", "structures_and_vibrations": "B3LYP-D4 in PySCF, in a C-PCM continuum of water with SMD's radii (but at least 2 Å for metals), then converged the lowest candidates, followed each saddle downhill to both its ends by relaxations in short steps, and gave the vibrations, by differences of its forces. Its basis is def2-SVP on H to F, and def2-TZVP on heavier atoms without the main groups' f functions, with diffuse functions on N, chalcogens and halogens. Every structure, vibration and energy here is from DFT or beyond. ", "energies": "Final energies are single points by PySCF, in the def2-TZVPD basis with density fitting, in SMD's continuum of water at 25 °C, with SMD18's radii for Br and I and at least 2 Å for each metal. Elements past Kr have def2's scalar-relativistic core potentials, and there is no other relativity, no spin–orbit coupling and no counterpoise correction. The second continuum is C-PCM, with 1.2 times the van der Waals radii (1.32 Å for H, and at least 2.4 Å for metals) and no surface tensions. The values in a vacuum are on the same structures. There most ions with two or more negative charges don't bind their last electrons, which only the basis holds in. CCSD(T) is a composite estimate of its basis limit in a vacuum, with ωB97M-V's solvation energy added: Hartree–Fock in quadruple zeta, MP2's correlation extrapolated from triple and quadruple zeta (both by PySCF), and Psi4's DLPNO-CCSD(T) less its local MP2 in triple zeta, with its normal cut-offs, but for a tight one on pairs and looser ones on triples. The bases are jun-cc-pV(n+d)Z for H, B to F and Al to Cl, cc-pwCVnZ for the d block, and aug-cc-pwCVnZ less its highest diffuse shell for the heavier p block, with core potentials from Cu on. The d block's outer cores and the heavier p block's d shells are correlated, and other cores are frozen. On 14 small reactions of ours, the local approximation was 0.014 eV (0.6% of their mean size) from canonical CCSD(T) on average, and at most 0.04 eV (3%), and bound every complex a little too weakly.", "charges_and_bond_orders": "Charges, Wiberg's bond orders (both in intrinsic atomic orbitals) and frontier levels are ωB97M-V's in SMD. Atoms are numbered by their lines in that point's own structure, and angles are in degrees.", "free_energies": "A free energy adds to each method's energy the zero-point and thermal terms of a rigid rotor and harmonic oscillator, with Grimme's free-rotor entropy for soft modes, at 1 mol/L. Each state is the lowest arrangement that was found for it, with no symmetry number or entropy of conformers, so values are for one bond. Changes of conformer and of hydrogen bonds, the moves of protons away from an intermediate's centre or within the reactants' and products' complexes, and a metal's uptake of water are all taken to be fast.", "barriers_and_rates": "The barrier is the largest rise in free energy along the path, from the separate reactants, their complex, or any intermediate that is reached before that rise's top. B3LYP-D4, with estimated thermal terms, judges which minima off the path are so reached. But where such a minimum seemed deep enough to raise the barrier, and its way in lay within about 30 kJ/mol of that top, ωB97M-V at 25 °C settles it for all methods. Every method's barrier is along the path that is lowest by ωB97M-V, which needn't be its own lowest. Rates are Eyring's, with no tunnelling or recrossing. The continuum is that of pure water at 25 °C at every temperature, which is a rough stand-in for a hot or concentrated bath, and its own entropy is counted in the energy. Bringing molecules together costs a gas's entropy here, so a barrier from the separate reactants probably grows too fast with temperature, by roughly 15 kJ/mol in 100 K, and these rates give no reliable activation energy."}, "known_errors": "These calculations missed their check against measurements, in every method. On 31 measured rates of molecules in water, ωB97M-V's barriers are 13 kJ/mol (17%) off on average, which is over a hundredfold in rate. It orders 49 of 53 clearly different pairs of molecules' rates rightly, but its differences are about as far off as the measured ones are large. Against 19 etch rates of Si, Ge and their compounds, each taken as one site's barrier, it's 27 kJ/mol (30%) off, and orders only 16 of 21 clear pairs rightly, so it doesn't predict selectivities. Its 22 activation energies are 30 kJ/mol (51%) too low on average. No molecule tested an oxidation, fluoride's attack on Si, or any bond of Si or Ge but Si–O, and nothing tested HfO₂, ZrO₂, a low-k film or any III–V compound but AlN. For metals, ωB97M-V's barriers are 15 kJ/mol (29%) too low on average for eight exchanges on dissolved Al and Ga. Against nine etch rates of metals' oxides they are 44 (54%) too low, and order only 8 of 14 clear pairs rightly. In our own tests, three new searches in place of the one, with an earlier and less thorough way of following them up, moved 102 barriers by 4 kJ/mol (6%) on average, 13 of them by over 10, and by at most 26. Converging and vibrating the structures again in a triple-zeta basis on every atom moved 21 smaller cases' barriers by 1.2 kJ/mol (1.4%) on average, and by at most 4. The forces leave out the grid's response. Adding it, on a finer grid, moved 34 structures' free energies by 0.3 kJ/mol on average (0.4% of a typical barrier), and by at most 3.", "separate_reactants": {"about": "The zero of every level is the cluster alone at 1 mol/L, and the etchant together with its waters at 1 mol/L, each in the continuum. The cluster's form has OH(Zn) and OH(Zn)(Zn) in place of the named form's O(Zn)(Zn) and OH₂(Zn), since none was found that is clearly lower by ωB97M-V. Its metal has taken up no more water there, so the other levels include any that it then binds.", "cluster": {"centre": "Zn6", "centre's_charge": 1.54, "centre's_neighbours": [{"atoms": "Zn6–O5", "group": "OH(Zn), which leaves", "length_ang": 2.0, "bond_order": 0.16, "charge": -1.17, "hydrogen_bonds_accepted": 0}, {"atoms": "Zn6–O7", "group": "OH", "length_ang": 1.952, "bond_order": 0.21, "charge": -1.08, "hydrogen_bonds_accepted": 1, "angle_from_the_leaving_atom": 105}, {"atoms": "Zn6–O8", "group": "OH₂", "length_ang": 2.078, "bond_order": 0.12, "charge": -0.81, "hydrogen_bonds_accepted": 0, "angle_from_the_leaving_atom": 111}, {"atoms": "Zn6–O9", "group": "OH", "length_ang": 1.949, "bond_order": 0.21, "charge": -1.08, "hydrogen_bonds_accepted": 1, "angle_from_the_leaving_atom": 101}], "highest_filled_eV": -10.229, "lowest_empty_eV": 0.43, "imaginary_modes_counted_as_real_per_cm": ["68i"]}, "etchant_with_its_waters": {"molecules": "C₂H₂O₄ + 3 H₂O", "highest_filled_eV": -10.812, "imaginary_modes_counted_as_real_per_cm": ["71i"]}}, "mechanism": "binding first: the metal takes a new group, beside its waters or in place of one, and the bond breaks afterwards", "lowest_path_found": [{"point": "the reactants' complex", "molecules": "Zn₂H₁₆O₉²⁺ + C₂O₄²⁻ + H₂O", "free_energy_at_25_C_kJ_per_mol": {"ωB97M-V": -83.8, "PBE0-D3(BJ)": -76.3, "r²SCAN-D4": -84.9, "LC-ωPBE-D3(BJ)": -71.3, "ωB97M-V in C-PCM": -79.8}, "energy_without_thermal_terms_by_ωB97M-V_kJ_per_mol": -165.9, "centre": "Zn6", "centre's_charge": 1.55, "centre's_neighbours": [{"atoms": "Zn6–O5", "group": "OH(Zn), which leaves", "length_ang": 1.953, "bond_order": 0.19, "charge": -1.16, "hydrogen_bonds_accepted": 0}, {"atoms": "Zn6–O7", "group": "OH₂", "length_ang": 2.08, "bond_order": 0.12, "charge": -0.84, "hydrogen_bonds_accepted": 0, "angle_from_the_leaving_atom": 119}, {"atoms": "Zn6–O8", "group": "OH₂", "length_ang": 2.029, "bond_order": 0.15, "charge": -0.84, "hydrogen_bonds_accepted": 0, "angle_from_the_leaving_atom": 104}, {"atoms": "Zn6–O17", "group": "OH", "length_ang": 1.937, "bond_order": 0.22, "charge": -1.04, "hydrogen_bonds_accepted": 2, "angle_from_the_leaving_atom": 106}], "imaginary_modes_counted_as_real_per_cm": ["99i"]}, {"point": "saddle 1", "what": "Between the two ends of its descents, Zn6–O14 forms.", "unstable_mode_per_cm": "62i", "that_mode_mostly_changes": ["Zn6–O14"], "free_energy_at_25_C_kJ_per_mol": {"ωB97M-V": -79.4, "PBE0-D3(BJ)": -67.0, "r²SCAN-D4": -78.5, "LC-ωPBE-D3(BJ)": -63.7, "ωB97M-V in C-PCM": -80.2}, "energy_without_thermal_terms_by_ωB97M-V_kJ_per_mol": -159.8, "centre": "Zn6", "centre's_charge": 1.55, "centre's_neighbours": [{"atoms": "Zn6–O5", "group": "OH(Zn), which leaves", "length_ang": 1.95, "bond_order": 0.2, "charge": -1.15, "hydrogen_bonds_accepted": 0}, {"atoms": "Zn6–O4", "group": "OH₂", "length_ang": 2.064, "bond_order": 0.13, "charge": -0.81, "hydrogen_bonds_accepted": 0, "angle_from_the_leaving_atom": 119}, {"atoms": "Zn6–O7", "group": "OH₂", "length_ang": 2.064, "bond_order": 0.14, "charge": -0.84, "hydrogen_bonds_accepted": 0, "angle_from_the_leaving_atom": 121}, {"atoms": "Zn6–O14", "group": "O(C)", "length_ang": 2.686, "bond_order": 0.03, "charge": -0.74, "hydrogen_bonds_accepted": 1, "angle_from_the_leaving_atom": 82}, {"atoms": "Zn6–O17", "group": "OH", "length_ang": 1.973, "bond_order": 0.19, "charge": -1.03, "hydrogen_bonds_accepted": 2, "angle_from_the_leaving_atom": 102}]}, {"point": "intermediate 1", "what": "an intermediate with the bond whole, and a new group other than water on the metal", "molecules": "Zn₂C₂H₁₆O₁₃ + H₂O", "free_energy_at_25_C_kJ_per_mol": {"ωB97M-V": -93.3, "PBE0-D3(BJ)": -78.9, "r²SCAN-D4": -93.8, "LC-ωPBE-D3(BJ)": -75.8, "ωB97M-V in C-PCM": -97.2}, "energy_without_thermal_terms_by_ωB97M-V_kJ_per_mol": -169.9, "centre": "Zn6", "centre's_charge": 1.56, "centre's_neighbours": [{"atoms": "Zn6–O5", "group": "OH(Zn), which leaves", "length_ang": 1.962, "bond_order": 0.19, "charge": -1.15, "hydrogen_bonds_accepted": 0}, {"atoms": "Zn6–O7", "group": "OH₂", "length_ang": 2.1, "bond_order": 0.11, "charge": -0.81, "hydrogen_bonds_accepted": 0, "angle_from_the_leaving_atom": 129}, {"atoms": "Zn6–O9", "group": "OH₂", "length_ang": 2.125, "bond_order": 0.12, "charge": -0.86, "hydrogen_bonds_accepted": 0, "angle_from_the_leaving_atom": 89}, {"atoms": "Zn6–O15", "group": "O(C)", "length_ang": 2.098, "bond_order": 0.12, "charge": -0.77, "hydrogen_bonds_accepted": 0, "angle_from_the_leaving_atom": 99}, {"atoms": "Zn6–O17", "group": "OH₂", "length_ang": 2.075, "bond_order": 0.13, "charge": -0.85, "hydrogen_bonds_accepted": 0, "angle_from_the_leaving_atom": 116}]}, {"point": "held point 1", "what": "No lower saddle was found for this part, in which Zn6–O15 forms. In its place this is the structure relaxed with Zn6–O15 held apart, from which DFT falls to the bonded side when it's let go.", "force_left_on_that_bond_eV_per_ang": 0.04, "free_energy_at_25_C_kJ_per_mol": {"ωB97M-V": -85.1, "PBE0-D3(BJ)": -77.7, "r²SCAN-D4": -84.1, "LC-ωPBE-D3(BJ)": -75.9, "ωB97M-V in C-PCM": -79.9}, "energy_without_thermal_terms_by_ωB97M-V_kJ_per_mol": -155.6, "centre": "Zn6", "centre's_charge": 1.55, "centre's_neighbours": [{"atoms": "Zn6–O5", "group": "OH(Zn), which leaves", "length_ang": 1.944, "bond_order": 0.2, "charge": -1.15, "hydrogen_bonds_accepted": 0}, {"atoms": "Zn6–O7", "group": "OH", "length_ang": 1.938, "bond_order": 0.2, "charge": -1.03, "hydrogen_bonds_accepted": 2, "angle_from_the_leaving_atom": 107}, {"atoms": "Zn6–O8", "group": "OH₂", "length_ang": 2.093, "bond_order": 0.11, "charge": -0.81, "hydrogen_bonds_accepted": 0, "angle_from_the_leaving_atom": 109}, {"atoms": "Zn6–O10", "group": "O(C)", "length_ang": 1.981, "bond_order": 0.17, "charge": -0.79, "hydrogen_bonds_accepted": 0, "angle_from_the_leaving_atom": 118}, {"atoms": "Zn6–O15", "group": "O(C)", "length_ang": 3.479, "bond_order": 0, "charge": -0.7, "hydrogen_bonds_accepted": 1, "angle_from_the_leaving_atom": 72}]}, {"point": "intermediate 2", "what": "an intermediate with the bond whole, and a new group other than water on the metal", "molecules": "Zn₂C₂H₁₄O₁₂ + 2 H₂O", "free_energy_at_25_C_kJ_per_mol": {"ωB97M-V": -113.4, "PBE0-D3(BJ)": -101.1, "r²SCAN-D4": -113.4, "LC-ωPBE-D3(BJ)": -99.9, "ωB97M-V in C-PCM": -118.8}, "energy_without_thermal_terms_by_ωB97M-V_kJ_per_mol": -192.1, "centre": "Zn6", "centre's_charge": 1.55, "centre's_neighbours": [{"atoms": "Zn6–O5", "group": "OH(Zn), which leaves", "length_ang": 1.993, "bond_order": 0.16, "charge": -1.08, "hydrogen_bonds_accepted": 1}, {"atoms": "Zn6–O7", "group": "OH", "length_ang": 1.977, "bond_order": 0.19, "charge": -1.02, "hydrogen_bonds_accepted": 2, "angle_from_the_leaving_atom": 105}, {"atoms": "Zn6–O9", "group": "OH₂", "length_ang": 2.242, "bond_order": 0.09, "charge": -0.81, "hydrogen_bonds_accepted": 0, "angle_from_the_leaving_atom": 88}, {"atoms": "Zn6–O10", "group": "O(C)", "length_ang": 2.026, "bond_order": 0.15, "charge": -0.78, "hydrogen_bonds_accepted": 0, "angle_from_the_leaving_atom": 130}, {"atoms": "Zn6–O14", "group": "O(C)", "length_ang": 2.138, "bond_order": 0.1, "charge": -0.73, "hydrogen_bonds_accepted": 1, "angle_from_the_leaving_atom": 91}]}, {"point": "saddle 2", "what": "Between the two ends of its descents, Zn6–O5 breaks.", "unstable_mode_per_cm": "98i", "that_mode_mostly_changes": ["O5–Zn6"], "free_energy_at_25_C_kJ_per_mol": {"ωB97M-V": -75.2, "PBE0-D3(BJ)": -77.2, "r²SCAN-D4": -80.1, "LC-ωPBE-D3(BJ)": -71.5, "ωB97M-V in C-PCM": -76.9}, "energy_without_thermal_terms_by_ωB97M-V_kJ_per_mol": -155.3, "centre": "Zn6", "centre's_charge": 1.56, "centre's_neighbours": [{"atoms": "Zn6–O5", "group": "OH(Zn), which leaves", "length_ang": 2.749, "bond_order": 0.04, "charge": -1.05, "hydrogen_bonds_accepted": 2}, {"atoms": "Zn6–O7", "group": "OH₂", "length_ang": 2.096, "bond_order": 0.13, "charge": -0.85, "hydrogen_bonds_accepted": 0, "angle_from_the_leaving_atom": 97}, {"atoms": "Zn6–O8", "group": "OH₂", "length_ang": 2.148, "bond_order": 0.11, "charge": -0.82, "hydrogen_bonds_accepted": 0, "angle_from_the_leaving_atom": 63}, {"atoms": "Zn6–O9", "group": "OH₂", "length_ang": 2.058, "bond_order": 0.14, "charge": -0.83, "hydrogen_bonds_accepted": 0, "angle_from_the_leaving_atom": 86}, {"atoms": "Zn6–O10", "group": "O(C)", "length_ang": 2.036, "bond_order": 0.13, "charge": -0.78, "hydrogen_bonds_accepted": 0, "angle_from_the_leaving_atom": 157}, {"atoms": "Zn6–O14", "group": "O(C)", "length_ang": 2.086, "bond_order": 0.12, "charge": -0.72, "hydrogen_bonds_accepted": 1, "angle_from_the_leaving_atom": 84}]}, {"point": "the products' complex", "molecules": "ZnC₂H₆O₇ + ZnH₆O₄ + 3 H₂O", "free_energy_at_25_C_kJ_per_mol": {"ωB97M-V": -93.1, "PBE0-D3(BJ)": -99.4, "r²SCAN-D4": -99.4, "LC-ωPBE-D3(BJ)": -92.7, "ωB97M-V in C-PCM": -88.0}, "energy_without_thermal_terms_by_ωB97M-V_kJ_per_mol": -171.7, "centre": "Zn6", "centre's_charge": 1.56, "centre's_neighbours": [{"atoms": "Zn6–O5", "group": "OH(Zn), which leaves", "length_ang": 3.853, "bond_order": 0, "charge": -1.0, "hydrogen_bonds_accepted": 2}, {"atoms": "Zn6–O7", "group": "OH₂", "length_ang": 2.06, "bond_order": 0.14, "charge": -0.85, "hydrogen_bonds_accepted": 0}, {"atoms": "Zn6–O8", "group": "OH₂", "length_ang": 2.037, "bond_order": 0.14, "charge": -0.86, "hydrogen_bonds_accepted": 0}, {"atoms": "Zn6–O9", "group": "OH₂", "length_ang": 2.109, "bond_order": 0.12, "charge": -0.83, "hydrogen_bonds_accepted": 0}, {"atoms": "Zn6–O10", "group": "O(C)", "length_ang": 2.015, "bond_order": 0.15, "charge": -0.78, "hydrogen_bonds_accepted": 0}, {"atoms": "Zn6–O14", "group": "O(C)", "length_ang": 2.102, "bond_order": 0.11, "charge": -0.72, "hydrogen_bonds_accepted": 1}]}], "barrier": {"at_25_C_kJ_per_mol": {"ωB97M-V": 38.2, "PBE0-D3(BJ)": 23.9, "r²SCAN-D4": 33.3, "LC-ωPBE-D3(BJ)": 28.4, "ωB97M-V in C-PCM": 41.8}, "range_over_the_methods_kJ_per_mol": 17.9, "that_range_as_percent_of_ωB97M-V's_barrier": 47, "by_ωB97M-V_it_runs": "from intermediate 2 to saddle 2", "its_parts_by_ωB97M-V_kJ_per_mol": {"energy_in_a_vacuum": 20.6, "the_continuum": 16.3, "zero_point_energy": -0.6, "thermal_enthalpy": -3.8, "minus_T_times_entropy": 5.8}, "the_same_rise_by_the_structures'_B3LYP-D4_kJ_per_mol": 26.4}, "rates": [{"celsius": 25, "barrier_by_ωB97M-V_kJ_per_mol": 38.2, "log10_of_the_rate_per_second_with_1_mol_per_L_of_etchant": {"ωB97M-V": 6.1, "PBE0-D3(BJ)": 8.6, "r²SCAN-D4": 7.0, "LC-ωPBE-D3(BJ)": 7.8, "ωB97M-V in C-PCM": 5.5}}, {"celsius": 80, "barrier_by_ωB97M-V_kJ_per_mol": 39.6, "log10_of_the_rate_per_second_with_1_mol_per_L_of_etchant": {"ωB97M-V": 7.0, "PBE0-D3(BJ)": 9.1, "r²SCAN-D4": 7.7, "LC-ωPBE-D3(BJ)": 8.5, "ωB97M-V in C-PCM": 6.5}}], "other_minima": [{"point": "intermediate 3", "what": "an intermediate with the bond whole, and a new group other than water on the metal", "molecules": "Zn₂C₂H₁₄O₁₂ + 2 H₂O", "free_energy_at_25_C_kJ_per_mol": {"ωB97M-V": -90.4, "PBE0-D3(BJ)": -78.5, "r²SCAN-D4": -90.0, "LC-ωPBE-D3(BJ)": -77.6, "ωB97M-V in C-PCM": -83.9}, "energy_without_thermal_terms_by_ωB97M-V_kJ_per_mol": -164.6, "centre": "Zn6", "centre's_charge": 1.56, "centre's_neighbours": [{"atoms": "Zn6–O5", "group": "OH₂(Zn), which leaves", "length_ang": 2.186, "bond_order": 0.09, "charge": -0.82, "hydrogen_bonds_accepted": 0}, {"atoms": "Zn6–O7", "group": "OH₂", "length_ang": 2.098, "bond_order": 0.13, "charge": -0.85, "hydrogen_bonds_accepted": 0, "angle_from_the_leaving_atom": 91}, {"atoms": "Zn6–O8", "group": "OH₂", "length_ang": 2.119, "bond_order": 0.12, "charge": -0.83, "hydrogen_bonds_accepted": 0, "angle_from_the_leaving_atom": 88}, {"atoms": "Zn6–O9", "group": "OH₂", "length_ang": 2.181, "bond_order": 0.1, "charge": -0.8, "hydrogen_bonds_accepted": 0, "angle_from_the_leaving_atom": 177}, {"atoms": "Zn6–O10", "group": "O(C)", "length_ang": 2.1, "bond_order": 0.11, "charge": -0.73, "hydrogen_bonds_accepted": 1, "angle_from_the_leaving_atom": 85}, {"atoms": "Zn6–O14", "group": "O(C)", "length_ang": 2.078, "bond_order": 0.13, "charge": -0.77, "hydrogen_bonds_accepted": 0, "angle_from_the_leaving_atom": 92}], "imaginary_modes_counted_as_real_per_cm": ["5i"]}], "ways_into_side_wells": [{"from": "the reactants' complex", "to": "an intermediate with the bond whole, and a new group other than water on the metal", "point": "saddle 3", "what": "Between the two ends of its descents, Zn6–O14 forms.", "unstable_mode_per_cm": "86i", "that_mode_mostly_changes": ["Zn6–O14"], "free_energy_at_25_C_kJ_per_mol": {"ωB97M-V": -41.7, "PBE0-D3(BJ)": -33.5, "r²SCAN-D4": -42.3, "LC-ωPBE-D3(BJ)": -29.3, "ωB97M-V in C-PCM": -30.6}, "energy_without_thermal_terms_by_ωB97M-V_kJ_per_mol": -117.6, "centre": "Zn6", "centre's_charge": 1.55, "centre's_neighbours": [{"atoms": "Zn6–O5", "group": "OH₂(Zn), which leaves", "length_ang": 2.119, "bond_order": 0.11, "charge": -0.85, "hydrogen_bonds_accepted": 0}, {"atoms": "Zn6–O7", "group": "OH", "length_ang": 1.958, "bond_order": 0.21, "charge": -1.09, "hydrogen_bonds_accepted": 1, "angle_from_the_leaving_atom": 89}, {"atoms": "Zn6–O8", "group": "OH", "length_ang": 1.942, "bond_order": 0.21, "charge": -1.08, "hydrogen_bonds_accepted": 1, "angle_from_the_leaving_atom": 103}, {"atoms": "Zn6–O14", "group": "O(C)", "length_ang": 2.468, "bond_order": 0.05, "charge": -0.73, "hydrogen_bonds_accepted": 1, "angle_from_the_leaving_atom": 78}, {"atoms": "Zn6–O17", "group": "OH₂", "length_ang": 2.113, "bond_order": 0.12, "charge": -0.82, "hydrogen_bonds_accepted": 0, "angle_from_the_leaving_atom": 134}]}, {"from": "an intermediate with the bond whole, and a new group other than water on the metal", "to": "intermediate 3", "point": "saddle 4", "what": "Between the two ends of its descents, Zn6–O14 forms.", "unstable_mode_per_cm": "64i", "that_mode_mostly_changes": ["Zn6–O14"], "free_energy_at_25_C_kJ_per_mol": {"ωB97M-V": -56.5, "PBE0-D3(BJ)": -49.3, "r²SCAN-D4": -57.6, "LC-ωPBE-D3(BJ)": -45.3, "ωB97M-V in C-PCM": -47.4}, "energy_without_thermal_terms_by_ωB97M-V_kJ_per_mol": -136.2, "centre": "Zn6", "centre's_charge": 1.55, "centre's_neighbours": [{"atoms": "Zn6–O5", "group": "OH₂(Zn), which leaves", "length_ang": 2.131, "bond_order": 0.1, "charge": -0.83, "hydrogen_bonds_accepted": 0}, {"atoms": "Zn6–O7", "group": "OH", "length_ang": 1.945, "bond_order": 0.21, "charge": -1.07, "hydrogen_bonds_accepted": 1, "angle_from_the_leaving_atom": 107}, {"atoms": "Zn6–O8", "group": "OH", "length_ang": 1.966, "bond_order": 0.2, "charge": -1.1, "hydrogen_bonds_accepted": 1, "angle_from_the_leaving_atom": 93}, {"atoms": "Zn6–O10", "group": "O(C)", "length_ang": 1.995, "bond_order": 0.16, "charge": -0.79, "hydrogen_bonds_accepted": 0, "angle_from_the_leaving_atom": 114}, {"atoms": "Zn6–O14", "group": "O(C)", "length_ang": 2.789, "bond_order": 0, "charge": -0.68, "hydrogen_bonds_accepted": 2, "angle_from_the_leaving_atom": 73}]}, {"from": "intermediate 2", "to": "intermediate 3", "point": "saddle 5", "what": "Between the two ends of its descents, H23 moves from O4 to O18 and H36 moves from O18 to O5.", "unstable_mode_per_cm": "885i", "that_mode_mostly_changes": ["O18–H23", "O4–H23"], "free_energy_at_25_C_kJ_per_mol": {"ωB97M-V": -80.4, "PBE0-D3(BJ)": -75.3, "r²SCAN-D4": -89.3, "LC-ωPBE-D3(BJ)": -69.9, "ωB97M-V in C-PCM": -79.2}, "energy_without_thermal_terms_by_ωB97M-V_kJ_per_mol": -153.9, "centre": "Zn6", "centre's_charge": 1.56, "centre's_neighbours": [{"atoms": "Zn6–O5", "group": "OH₂(Zn), which leaves", "length_ang": 2.141, "bond_order": 0.1, "charge": -0.83, "hydrogen_bonds_accepted": 0}, {"atoms": "Zn6–O7", "group": "OH₂", "length_ang": 2.128, "bond_order": 0.12, "charge": -0.83, "hydrogen_bonds_accepted": 0, "angle_from_the_leaving_atom": 85}, {"atoms": "Zn6–O8", "group": "OH", "length_ang": 1.95, "bond_order": 0.2, "charge": -1.04, "hydrogen_bonds_accepted": 2, "angle_from_the_leaving_atom": 98}, {"atoms": "Zn6–O10", "group": "O(C)", "length_ang": 2.043, "bond_order": 0.14, "charge": -0.77, "hydrogen_bonds_accepted": 0, "angle_from_the_leaving_atom": 143}, {"atoms": "Zn6–O14", "group": "O(C)", "length_ang": 2.097, "bond_order": 0.12, "charge": -0.73, "hydrogen_bonds_accepted": 1, "angle_from_the_leaving_atom": 84}], "other_changing_bonds": [{"atoms": "O4–H23", "length_ang": 1.213, "bond_order": 0.43}, {"atoms": "O18–H23", "length_ang": 1.215, "bond_order": 0.43}], "other_imaginary_modes_counted_as_real_per_cm": ["21i"]}], "net_reaction": {"about": "That bond's reaction with the neutral reagent, between separate molecules in the continuum with no explicit water, each at 1 mol/L but for water, which is pure. The form of [OH][Zn](<-[OH2])(<-[OH2])[O][Zn]([OH])(<-[OH2])<-[OH2] that is used has OH(Zn) and OH(Zn)(Zn) in place of the named form's O(Zn)(Zn) and OH₂(Zn), since none was found that is clearly lower by ωB97M-V. The form of O=C(O)C(=O)[O][Zn]([OH])(<-[OH2])<-[OH2] that is used has O(C) and OH₂(Zn) in place of the named form's OH(C) and OH(Zn), since none was found that is clearly lower by ωB97M-V. Against eight measured equilibria, ωB97M-V's net reactions are 28 kJ/mol (109%) too favourable for the four in which HF replaces a borate's OH, and 6 (47%) off on average for the rest.", "smiles": "O=C(O)C(=O)O + [OH][Zn](<-[OH2])(<-[OH2])[O][Zn]([OH])(<-[OH2])<-[OH2] >> O=C(O)C(=O)[O][Zn]([OH])(<-[OH2])<-[OH2] + [OH][Zn]([OH])(<-[OH2])<-[OH2]", "free_energy_at_25_C_kJ_per_mol": {"ωB97M-V": -19.9, "PBE0-D3(BJ)": -17.3, "r²SCAN-D4": -10.3, "LC-ωPBE-D3(BJ)": -18.9, "CCSD(T)": -22.1, "ωB97M-V in C-PCM": 18.4}, "energy_without_thermal_terms_by_ωB97M-V_kJ_per_mol": -3.4}, "other_saddles_or_held_points": {"about": "These are the structures' own B3LYP-D4 energies, with no thermal terms, above the reactants' complex. None is on the paths above.", "list": [{"between": ["the products' complex", "intermediate 3"], "is_a_saddle": true, "energy_kJ_per_mol": 0.1, "changing_bonds_ang": ["O–Zn 3.02"]}, {"between": ["intermediate 1", "an intermediate with the bond whole, and a new group other than water on the metal"], "is_a_saddle": true, "energy_kJ_per_mol": 24.8, "changing_bonds_ang": ["O–H 1.11", "O–H 1.05", "O–H 1.35", "O–H 1.48"]}]}, "starts_in_the_search": 7388, "series": ["Zn(OH)(H₂O)₂ bound to a metal through O, in which what changes is the group that leaves", "Zn(OH)(H₂O)₂–OZn(OH)(H₂O)₂ with each etchant"], "structures_ang": {"the separate cluster": ["O -0.605 -3.624 -0.699", "Zn -0.295 -1.828 -0.171", "O -1.988 -0.972 0.653", "O 0.930 -1.546 1.468", "O 0.403 -0.329 -1.268", "Zn 0.330 1.320 -0.140", "O -1.556 1.515 0.321", "O 0.944 2.981 -1.228", "O 1.636 0.887 1.240", "H 0.027 -3.891 -1.382", "H -2.810 -1.234 0.212", "H -1.909 0.059 0.555", "H 1.707 -2.126 1.479", "H 1.834 2.918 -1.614", "H -1.686 2.044 1.121", "H -0.098 -0.233 -2.091", "H 0.359 3.230 -1.963", "H 1.492 1.397 2.049", "H 1.285 -0.569 1.457"], "the reactants' complex": ["O -3.183 0.117 0.122", "Zn 0.543 1.576 -0.537", "O -0.790 1.197 1.093", "O 0.123 3.685 -0.140", "O 0.938 -0.361 -0.964", "Zn -0.542 -1.634 -0.987", "O -1.566 -2.004 0.785", "O 0.357 -3.452 -0.933", "O 2.138 1.695 0.891", "O 0.295 -0.983 2.393", "C 1.449 -1.453 2.162", "O 2.444 -0.793 1.768", "C 1.650 -2.964 2.394", "O 1.372 -3.750 1.439", "O 2.081 -3.304 3.518", "O 1.971 2.349 -2.013", "O -1.932 -0.799 -2.047", "O -0.944 1.613 -2.065", "H -2.953 -0.177 -0.802", "H -0.393 0.451 1.610", "H -1.676 0.885 0.801", "H -0.744 3.826 0.274", "H 0.123 4.246 -0.932", "H -2.311 -1.362 0.800", "H 1.073 -3.559 -1.579", "H 0.786 -3.534 -0.015", "H 2.250 0.791 1.311", "H 1.939 2.303 1.619", "H 1.665 -0.683 -0.411", "H -0.964 -1.733 1.527", "H 1.561 2.874 -2.719", "H 2.647 2.928 -1.626", "H -4.124 0.345 0.129", "H -2.240 -1.269 -2.834", "H -1.378 0.703 -2.163", "H -1.666 2.230 -1.873"], "saddle 1": ["O -2.667 0.659 -1.590", "Zn 1.199 1.172 -0.424", "O -0.786 1.724 0.148", "O -0.612 -3.814 -0.261", "O 1.063 -0.806 -0.021", "Zn -0.585 -1.758 -0.445", "O -2.376 -1.206 0.420", "O 1.869 1.740 1.530", "O 1.428 3.290 -0.951", "O -1.306 0.197 2.393", "C -0.338 -0.401 2.953", "O 0.729 0.142 3.334", "C -0.464 -1.928 3.141", "O -0.320 -2.613 2.087", "O -0.682 -2.362 4.294", "O 3.332 1.097 -0.970", "O -0.933 -1.178 -2.299", "O 0.739 0.778 -2.461", "H -2.110 -0.021 -2.073", "H -0.994 1.260 0.994", "H -1.479 1.436 -0.491", "H -0.454 -3.892 0.705", "H 0.113 -4.289 -0.698", "H -2.781 -0.541 -0.180", "H 1.412 1.224 2.251", "H 1.687 2.674 1.716", "H 1.982 3.441 -1.734", "H 0.581 3.719 -1.151", "H 1.371 -1.027 0.868", "H -2.125 -0.701 1.244", "H 3.897 0.980 -0.189", "H 3.541 0.344 -1.546", "H -3.302 1.022 -2.223", "H -1.020 -1.873 -2.965", "H 0.093 -0.007 -2.512", "H 0.294 1.520 -2.896"], "intermediate 1": ["O -0.637 0.757 -2.121", "Zn 0.871 1.083 -0.807", "O -0.440 1.985 0.670", "O 2.440 1.544 0.671", "O 1.016 -0.866 -0.234", "Zn -0.570 -1.938 0.199", "O -0.915 -3.985 -0.114", "O 1.211 3.193 -1.454", "O -1.247 -1.702 -1.801", "O 1.765 0.068 2.859", "C 0.597 -0.389 2.897", "O -0.468 0.282 2.761", "C 0.436 -1.911 3.105", "O 0.762 -2.391 4.206", "O -0.023 -2.579 2.120", "O -2.725 1.173 -0.653", "O -2.184 -0.907 1.000", "O 2.490 0.777 -2.317", "H -0.490 1.123 -3.003", "H -0.418 1.451 1.505", "H -1.361 1.898 0.342", "H 2.202 1.099 1.524", "H 2.465 2.492 0.872", "H -0.436 -4.573 0.492", "H 0.527 3.772 -1.081", "H 1.139 3.308 -2.415", "H -1.024 -0.728 -2.040", "H -2.205 -1.795 -1.907", "H 1.718 -0.987 0.419", "H -0.734 -4.314 -1.009", "H -3.528 1.523 -1.066", "H -2.021 1.072 -1.373", "H -2.500 -0.185 0.397", "H -1.763 -0.445 1.766", "H 3.303 1.257 -2.093", "H 2.748 -0.159 -2.316"], "held point 1": ["O 0.924 3.960 -0.222", "Zn 0.053 0.478 -1.282", "O 0.836 -3.464 -1.216", "O -0.762 1.136 -3.211", "O 0.862 -0.027 0.502", "Zn 0.147 -1.429 1.643", "O -0.933 -2.584 0.521", "O 1.718 -2.636 2.319", "O -1.112 2.119 -0.462", "O -0.574 -0.912 3.413", "C -1.083 0.211 3.777", "O -1.559 0.424 4.902", "C -1.081 1.350 2.738", "O -0.179 2.211 2.833", "O -1.995 1.303 1.862", "O -1.667 -0.788 -1.193", "O 1.151 -1.043 -2.315", "O 1.660 1.853 -1.768", "H 1.272 3.953 0.683", "H 0.443 -4.103 -1.829", "H -1.549 -3.160 0.996", "H -0.087 1.527 -3.789", "H 0.903 -1.101 -3.250", "H 0.116 -3.249 -0.550", "H 2.234 -3.046 1.604", "H 2.368 -2.188 2.885", "H -1.512 1.870 0.430", "H -1.851 2.383 -1.032", "H 1.034 -1.966 -1.947", "H -1.500 -1.533 -0.526", "H -2.429 -0.297 -0.851", "H 0.094 3.430 -0.178", "H 1.576 2.665 -1.205", "H -1.162 0.422 -3.733", "H 1.120 0.760 1.001", "H 2.524 1.470 -1.549"], "intermediate 2": ["O -0.556 2.444 0.080", "Zn 1.163 1.172 -0.247", "O 1.300 1.998 -2.256", "O 2.025 -2.489 0.673", "O -0.062 -0.342 -0.891", "Zn -1.142 -1.283 0.494", "O 0.059 -1.449 2.054", "O -1.164 1.018 -2.890", "O -0.471 -3.225 -0.405", "O -3.052 -1.954 0.409", "C -3.973 -1.091 0.614", "O -5.188 -1.326 0.617", "C -3.481 0.380 0.876", "O -2.213 0.517 0.925", "O -4.318 1.281 1.011", "O 1.163 0.849 1.854", "O 2.839 -0.156 -0.454", "O 2.567 2.778 0.180", "H -0.893 2.820 -0.748", "H 2.019 1.608 -2.777", "H 0.462 1.721 -2.705", "H 2.663 -3.039 1.149", "H 1.362 -2.160 1.355", "H -0.336 -1.779 2.872", "H -0.882 0.412 -2.146", "H -1.273 0.445 -3.663", "H -0.874 -4.000 0.016", "H 0.477 -3.254 -0.153", "H 0.483 -0.990 -1.360", "H -1.276 1.840 0.408", "H 0.636 1.520 2.313", "H 0.714 -0.046 2.058", "H 3.633 0.165 0.000", "H 2.624 -1.034 -0.035", "H 2.401 3.583 -0.335", "H 2.562 3.061 1.109"], "saddle 2": ["O 0.036 2.226 0.490", "Zn 1.464 0.818 0.048", "O 2.862 2.010 -0.809", "O 2.137 -0.196 1.556", "O 0.421 -0.380 -1.082", "Zn -1.344 -1.331 0.799", "O -0.144 -0.966 2.478", "O -1.936 -1.491 -1.259", "O -0.352 -3.123 0.593", "O -3.149 -1.633 1.691", "C -3.834 -0.570 1.885", "O -4.956 -0.521 2.401", "C -3.160 0.776 1.420", "O -2.023 0.641 0.844", "O -3.738 1.846 1.629", "O 1.899 2.957 -3.052", "O 2.255 -2.734 0.799", "O -0.104 1.162 -3.217", "H -0.829 1.749 0.665", "H 3.707 1.571 -0.998", "H 2.543 2.412 -1.679", "H 2.788 0.246 2.117", "H -0.534 -0.257 3.012", "H 0.787 -0.637 2.226", "H -1.104 -0.996 -1.497", "H -2.671 -0.891 -1.463", "H 0.646 -3.021 0.676", "H -0.508 -3.546 -0.266", "H 0.973 -1.144 -1.305", "H 0.219 2.763 1.277", "H 1.508 3.837 -2.936", "H 1.129 2.338 -3.180", "H 2.670 -3.279 1.484", "H 2.321 -1.790 1.127", "H 0.105 0.543 -2.461", "H -0.084 0.612 -4.014"], "the products' complex": ["O 0.164 1.934 0.277", "Zn 1.596 0.583 -0.360", "O 2.952 1.984 -0.948", "O 2.123 -0.561 1.104", "O 0.676 -0.279 -1.845", "Zn -1.416 -1.402 1.188", "O -0.036 -0.592 2.485", "O -0.954 -1.890 -0.734", "O -0.815 -3.342 1.758", "O -3.329 -1.468 1.818", "C -4.006 -0.394 1.645", "O -5.188 -0.234 1.967", "C -3.235 0.796 0.963", "O -2.037 0.520 0.607", "O -3.802 1.883 0.817", "O 1.560 3.563 -2.519", "O 1.697 -3.195 0.889", "O -0.430 1.812 -3.064", "H 0.053 2.662 -0.354", "H 3.720 1.641 -1.432", "H 2.489 2.635 -1.566", "H 2.920 -0.265 1.566", "H -0.263 0.327 2.696", "H 0.874 -0.551 2.018", "H -0.571 -2.777 -0.815", "H -0.295 -1.254 -1.213", "H -0.852 -3.485 2.716", "H 0.154 -3.387 1.507", "H 1.283 -0.770 -2.418", "H -0.735 1.504 0.368", "H 1.185 4.318 -2.042", "H 0.786 2.981 -2.751", "H 2.384 -3.672 1.379", "H 1.934 -2.227 0.969", "H -0.042 0.976 -2.669", "H -0.543 1.626 -4.008"], "intermediate 3": ["O -0.647 -0.774 -2.137", "Zn -0.770 -1.964 -0.425", "O 1.039 -2.310 0.209", "O -2.583 -2.051 0.240", "O -0.513 -0.007 0.906", "Zn 1.054 1.403 0.326", "O 2.173 -0.129 -0.567", "O 1.920 1.101 2.237", "O 2.696 2.737 -0.207", "O -0.105 1.710 -1.399", "C -1.036 2.579 -1.254", "O -1.943 2.799 -2.065", "C -0.981 3.399 0.087", "O -0.084 3.039 0.916", "O -1.795 4.320 0.251", "O -0.888 -3.788 -1.660", "O -3.110 0.485 0.613", "O 1.266 -1.442 2.685", "H -0.480 0.191 -1.946", "H 1.400 -3.154 -0.095", "H 3.100 -0.112 -0.286", "H -3.135 -2.621 -0.314", "H -3.288 0.934 -0.227", "H 1.810 -1.041 -0.287", "H 1.793 0.143 2.488", "H 2.877 1.253 2.235", "H 3.040 2.583 -1.102", "H 2.423 3.668 -0.199", "H -1.438 0.364 0.867", "H -1.447 -0.804 -2.683", "H -1.698 -3.850 -2.192", "H -0.161 -3.879 -2.298", "H 1.242 -1.896 1.789", "H -3.066 -0.500 0.394", "H -0.389 -0.345 1.809", "H 1.723 -2.041 3.293"], "saddle 3": ["O -0.665 1.291 -1.950", "Zn 0.963 1.355 -0.637", "O 2.636 1.568 0.701", "O 2.102 -0.051 -1.700", "O 0.242 -0.326 0.575", "Zn -0.672 -1.873 -0.548", "O 1.080 -2.347 -1.284", "O -1.887 -0.919 -1.725", "O -0.140 2.683 0.635", "O -3.759 1.360 1.767", "C -2.812 0.555 1.769", "O -1.585 0.861 1.932", "C -3.129 -0.976 1.559", "O -2.128 -1.746 1.441", "O -4.326 -1.318 1.524", "O 2.532 -0.938 1.873", "O -1.491 -3.754 -0.043", "O 1.765 2.993 -1.778", "H -0.389 1.356 -2.876", "H 2.483 2.251 1.374", "H 2.764 0.730 1.202", "H 2.116 0.136 -2.651", "H 2.561 3.387 -1.386", "H 1.015 -2.929 -2.054", "H -2.768 -0.816 -1.340", "H -1.211 0.410 -1.878", "H -0.670 3.316 0.126", "H -0.794 2.155 1.170", "H -0.468 0.017 1.213", "H 1.713 -1.007 -1.601", "H 3.060 -1.662 1.501", "H 2.554 -1.067 2.834", "H -1.987 -3.380 0.727", "H -0.856 -4.393 0.319", "H 1.150 3.733 -1.906", "H 1.000 -0.657 1.120"], "saddle 4": ["O -0.177 2.174 0.750", "Zn 1.467 0.910 0.348", "O 1.629 1.918 -1.525", "O 1.190 0.010 2.195", "O 0.179 -0.580 -0.720", "Zn -1.337 -1.516 0.450", "O -1.212 -0.789 2.249", "O -0.496 -3.288 0.317", "O 3.090 -0.399 -0.136", "O -3.117 -1.614 -0.444", "C -3.989 -0.676 -0.510", "O -5.145 -0.821 -0.930", "C -3.530 0.740 -0.034", "O -2.306 1.003 -0.251", "O -4.366 1.483 0.507", "O 2.884 2.293 1.158", "O 1.770 -2.715 -0.726", "O -0.835 1.121 -2.504", "H -1.053 1.803 0.447", "H 2.341 1.566 -2.083", "H 0.799 1.778 -2.036", "H 0.203 -0.316 2.279", "H -1.791 -0.020 2.352", "H 1.746 -0.775 2.316", "H -0.485 -3.735 1.175", "H 0.919 -3.073 -0.271", "H 3.747 -0.468 0.574", "H 2.766 -1.320 -0.301", "H 0.775 -1.321 -1.006", "H -0.278 2.343 1.699", "H 2.851 3.178 0.760", "H 2.789 2.438 2.113", "H -0.174 -0.137 -1.534", "H 1.956 -3.291 -1.482", "H -1.247 0.932 -3.360", "H -1.562 1.166 -1.836"], "saddle 5": ["O 0.492 0.140 -2.545", "Zn 1.160 1.347 -0.889", "O 1.494 2.461 0.924", "O 3.008 0.506 -0.943", "O 0.585 -0.363 0.547", "Zn -1.220 -1.426 0.105", "O 0.085 -2.887 -0.726", "O -1.786 -0.377 -1.439", "O -0.855 1.988 -0.784", "O -2.463 -2.881 0.818", "C -3.108 -2.588 1.882", "O -3.933 -3.316 2.449", "C -2.797 -1.172 2.493", "O -1.934 -0.490 1.840", "O -3.376 -0.813 3.524", "O 1.666 3.039 -2.105", "O -0.994 2.044 1.994", "O 2.500 -1.783 -0.355", "H 1.038 -0.657 -2.630", "H 2.247 2.123 1.435", "H 0.700 2.341 1.499", "H 3.402 0.574 -1.825", "H 2.854 -0.671 -0.692", "H 0.002 -3.764 -0.320", "H -0.430 -0.179 -2.284", "H -2.621 -0.639 -1.849", "H -1.080 2.154 0.159", "H -1.393 1.180 -1.040", "H 0.609 -0.050 1.465", "H 1.046 -2.624 -0.635", "H 2.448 2.898 -2.663", "H 0.959 3.298 -2.718", "H -1.480 2.614 2.608", "H -1.385 1.137 2.082", "H 3.175 -2.186 0.210", "H 1.384 -0.977 0.407"]}, "run_times": ["search by a learned potential (OrbMol-v2) plus a model of solvation (36 atoms): 1,164 s on 32 vCPUs (AMD EPYC).", "convergence of saddles, with the descents to their ends, by B3LYP-D4 in C-PCM water, in PySCF, 22 runs (36 atoms): 725 to 3,423 s each on 16 vCPUs (AMD EPYC, Intel Xeon).", "relaxation of the lowest candidates by B3LYP-D4 in C-PCM water, in PySCF, 18 runs (36 atoms): 272 to 1,910 s each on 16 vCPUs (AMD EPYC, Intel Xeon).", "search by a learned potential (OrbMol-v2) plus a model of solvation, 11 runs (11 to 36 atoms): 75 to 2,383 s each on 16 vCPUs (AMD EPYC, Intel Xeon).", "vibrations by B3LYP-D4 in C-PCM water, in PySCF, 36 runs (36 atoms): 922 to 2,098 s each on 32 vCPUs (AMD EPYC, Intel Xeon).", "def2-TZVPD single points in PySCF, in four functionals in SMD water, and in ωB97M-V also in C-PCM and a vacuum, 30 runs (36 atoms): 847 to 1,773 s each on 16 vCPUs (AMD EPYC, Intel Xeon).", "relaxation of the lowest candidates by B3LYP-D4 in C-PCM water, in PySCF, 3 runs (16 to 19 atoms): 254 to 400 s each on 8 vCPUs (AMD EPYC).", "vibrations by B3LYP-D4 in C-PCM water, in PySCF, 5 runs (16 to 19 atoms): 163 to 961 s each on 16 vCPUs (AMD EPYC, Intel Xeon).", "relaxation of the lowest candidates by B3LYP-D4 in C-PCM water, in PySCF, 5 runs (8 to 17 atoms): 131 to 302 s each on 4 vCPUs (AMD EPYC).", "def2-TZVPD single points in PySCF, in four functionals in SMD water, and in ωB97M-V also in C-PCM and a vacuum, 7 runs (8 to 19 atoms): 79 to 429 s each on 4 vCPUs (AMD EPYC, Intel Xeon).", "search by a learned potential (OrbMol-v2) plus a model of solvation (8 atoms): 61 s on 4 vCPUs (AMD EPYC).", "vibrations by B3LYP-D4 in C-PCM water, in PySCF, 2 runs (8 to 11 atoms): 72 to 200 s each on 4 vCPUs (AMD EPYC)."]}